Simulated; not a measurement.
{"formula": "LaCuSe2", "space_group": "P2_1/c", "property": "vacancy", "of": {"defect": "Se vacancy", "site": ["Se", "4e", 0.4088, 0.1144, 0.7229], "charge": 0}, "method": {"name": "r²SCAN supercell, relaxed in a fixed cell", "program": "dft", "known_error": "In 25 pure metals the vacancy's energy was 0.3 eV from the measured one on average and up to 1.1 eV off, and five vacancies other than O's in compounds with a gap were 0.2 to 1.1 eV too low; no alloy or metallic compound was checked, and of magnetic compounds only two oxides, whose O vacancies were 0.3 and 0.9 eV too high."}, "notes": ["It is in a supercell of 64 atoms that repeats every 12.0 Å.", "In the compound the chemical potential of Se is at most its element's, and wherever it is lower, the vacancy costs less by as much.", "Only the neutral defect was calculated, though in a crystal with a gap a charged one may cost less.", "An element's sites are numbered in the order in which the structure lists them.", "The remaining notes are on the crystal's structure and ground state.", "r²SCAN puts Cu's and Ag's filled d levels too high, so such a compound's gap is typically 0.6 to 1.1 eV too narrow, and can close."], "structure": {"cell": {"a": 6.853, "b": 7.596, "c": 7.24, "beta": 97.26}, "sites": [["La", "4e", 0.191, 0.0503, 0.2999], ["Cu", "4e", 0.4314, 0.6571, 0.452], ["Se", "4e", 0.0901, 0.7249, 0.4985], ["Se", "4e", 0.4088, 0.1144, 0.7229]], "relaxed_in": "r²SCAN", "starting_structure": "a measured one from the Crystallography Open Database"}, "values": {"formation_energy_with_its_atom_put_in_its_element_eV": 3.56, "the_same_with_no_atom_moved_eV": 4.05, "element_as": "trigonal Se (space group P3_121)", "change_of_net_moment_muB": 0.0}, "ground_state": {"method": "r²SCAN", "program": "dft", "energy_above_hull_meV_per_atom": 0, "magnetic_order": "none"}, "notes_on_the_results": {"notes": ["Of the sites that DFT relaxed, the cheapest is Se2.", "Relaxing moves the nearest atoms: 3 Cu by between 1.33 Å inwards and 0.35 Å outwards. That counts only the distance from the site, and the whole move is up to 1.86 Å. The distances that shorten by 0.4 Å or more, to under 3.6 Å, are 1 Cu–La from 3.45 to 3.01 Å, 1 Cu–Cu from 3.89 to 2.41 Å, 1 Cu–Cu from 4.96 to 2.49 Å, 1 Cu–Se from 3.89 to 2.63 Å and 1 Cu–La from 4.97 to 3.58 Å.", "The crystal's gap in r²SCAN is 1.20 eV, and the vacancy leaves no level deep in it, and no free electrons or holes. Its filled levels lie in the valence band or near it, so any electrons that it frees lie that low, which doesn't rule out a deep donor.", "One La lies 7.4 Å away, about as far as the supercell reaches, yet its bond to one Se, which is 4.4 Å from the defect, goes from 3.27 to 3.12 Å. So the distortion may be that of the defect and its copies together, and a lone one's may differ. A learned potential (PET-OMat) gave DFT its first guesses. It also pushed the atoms around this vacancy to look for other minima, and the lowest that it reached in that way led DFT to the form that counts. Such a search can miss a still lower one. Also relaxed: Se2 from its first guess, 0.07 eV higher (its largest move is Cu's 1.09 Å and its shortest new contact is Cu–Cu at 2.50 Å); Se2 from the undistorted crystal, 0.09 eV higher (its largest move is Cu's 0.70 Å and its shortest new contact is Cu–Se at 3.42 Å); Se1, 0.25 eV higher (its largest move is Cu's 2.40 Å and its shortest new contact is Cu–La at 3.07 Å)."]}, "run_times": {"this_property": ["The learned potential PET-OMat, relaxations of a supercell with a vacancy (63 atoms, 2 defect positions): 56 s on 16 vCPUs (AMD EPYC).", "r²SCAN relaxation in a fixed cell, 7 runs (4 k-points): from 39 s (63 atoms, 5 steps) to 1.7 min (63 atoms, 14 steps) on 16 vCPUs (AMD EPYC), summing to 7.8 min.", "r²SCAN single point, 17 runs (63 atoms): from 22 s (4 k-points) to 58 s (4 k-points, spin-polarised) on 16 vCPUs, summing to 13 min.", "r²SCAN single point, 2 runs (16 atoms): 15 s (16 k-points) and 25 s (48 k-points) on 4 vCPUs (AMD EPYC).", "Together these used 5.7 vCPU-hours.", "Its runs, timed or not, include those on the perfect crystal, but not any shared ones behind its element's energy."]}}